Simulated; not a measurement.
{"formula": "Sc3Ni8Sb", "space_group": "R3m", "property": "plasma frequency and Fermi velocity", "method": {"name": "r²SCAN", "program": "The DFT code and BoltzTraP2 26.3.1", "known_error": "In our tests on 28 metals, its plasma frequencies missed the measured ones by 13% in the median and were mostly too high, most of all in the magnets Fe and FeSn, at 1.7 and 2.6 times the measured."}, "notes": ["BoltzTraP2 interpolated the bands from 198 irreducible k-points. The sums over the Fermi surface are at 300 K, without spin–orbit coupling. The plasma frequency is Drude's, unscreened. All electrons are taken to have one mean free path λ, which isn't calculated. Correlations that make electrons heavier are left out.", "These are the figures of the magnetic order that is given, and can change much with that order."], "caution": "The crystal's structure or ground state is in some doubt; see the notes after the results.", "values": {"plasma_frequency_eV": 1.92, "rms_fermi_velocity_1e5_m_per_s": 1.59, "resistivity_times_mean_free_path_1e-16_ohm_m2": 22.7, "lowest_plasma_frequency_eV": 1.92, "highest_plasma_frequency_eV": 1.93, "resistivity_times_mean_free_path_along_best_axis_1e-16_ohm_m2": 22.4, "resistivity_times_mean_free_path_along_worst_axis_1e-16_ohm_m2": 23.3}, "structure": {"cell": {"a": 4.844, "c": 23.766}, "sites": [["Sc", "3a", 0, 0, 0], ["Sc", "3a", 0, 0, 0.1261], ["Sc", "3a", 0, 0, 0.5036], ["Ni", "3a", 0, 0, 0.3134], ["Ni", "3a", 0, 0, 0.813], ["Ni", "9b", 0.1661, 0.8339, 0.3982], ["Ni", "9b", 0.1671, 0.8329, 0.8952], ["Sb", "3a", 0, 0, 0.6283]], "relaxed_in": "r²SCAN", "starting_structure": "a calculated one from the Alexandria database"}, "ground_state": {"method": "r²SCAN", "program": "dft", "energy_above_hull_meV_per_atom": 94, "magnetic_order": "antiferromagnetic", "kind_of_order_is_decided_in_this_method": false}, "notes_on_the_results": {"notes": ["The plasma frequency is 1.92 eV in the ab plane and 1.93 along c, with a root mean square of 1.92. On their own k-mesh, these sums have 0.75 states per eV and atom at the Fermi level.", "The resistivity times λ is 22.4 × 10⁻¹⁶ Ω m² in the ab plane and 23.3 along c, with a harmonic mean of 22.7.", "The remaining notes are on the crystal's structure and ground state.", "The magnetic order is undecided, since the lowest states are too close to rank with confidence. Only some starts reach its moments, and DFT often gives such a metal moments that the real one lacks, so this one's may not be real."]}, "run_times": {"this_property": ["r²SCAN single point with band energies, 7 runs (24 atoms, 392 k-points, spin-polarised): from 2.1 min (bands at 30 k-points) to 6.0 min (bands at 160 k-points) on 16 vCPUs, summing to 27 min.", "BoltzTraP2, band interpolation and Boltzmann transport, 3 runs (24 atoms, 32 bands): from 7 s (30 irreducible k-points) to 8 s (88 irreducible k-points) on 4 vCPUs (AMD EPYC), summing to 22 s.", "Together these used 7.3 vCPU-hours."]}}